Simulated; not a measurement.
{"formula": "Pt2AuIn", "space_group": "Cmmm", "property": "relaxed structure and formation energy", "method": {"name": "r²SCAN", "program": "our DFT code", "known_error": "On alloys and other crystals with few anions or none in our tests, it missed measured formation enthalpies by 0.05 eV per atom and volumes by 1.5% on average. Its competing phases and elements may have used any of our builds. Put on one zero, their energies agreed within 0.13 meV per atom in nine of ten, but about one magnetic run in fifty ended in another state."}, "notes": ["A learned potential took the relaxation's first steps, and DFT finished it. No distortion of lower symmetry was looked for, except any that an order of spins or orbitals brings, so the crystal may be unstable against one.", "The values with spin–orbit coupling rest on a further run, with no atom moved. All the others leave it out. In our tests on six compounds, our DFT code and VASP differed by 0.01 eV per atom on average in the coupling's effect on the formation energy.", "The hull is built from a list of measured and predicted phases of these elements, in the same method. Most of those were relaxed by a learned potential and then loosely by DFT, which in a few left the potential's cell as it was.", "In our tests the cohesive energies of 22 transition metals missed by 0.4 eV per atom on average, and a compound carries its elements' errors in proportion.", "The states at the Fermi level are averaged over about 0.1 eV.", "The formation energy is relative to fcc Pt, fcc Au and tetragonal In."], "caution": "Some of these results are doubtful; see the notes after them.", "values": {"formation_energy_eV_per_atom": -0.3, "energy_above_hull_meV_per_atom": 87, "cohesive_energy_eV_per_atom": 4.6, "band_gap_eV": 0.0, "states_at_fermi_level_per_eV_per_atom": 0.29, "unenhanced_sommerfeld_coefficient_mJ_per_K2_per_mol_of_atoms": 0.68, "density_g_per_cm3": 17.27, "volume_Å3_per_atom": 16.88, "magnetic_order": "none", "formation_energy_with_spin_orbit_eV_per_atom": -0.275, "band_gap_with_spin_orbit_eV": 0.0, "states_at_fermi_level_with_spin_orbit_per_eV_per_atom": 0.31, "dimensions_of_bonding": 3, "is_polar": false, "nearest_neighbours_Å": {"Pt–Au": 2.84, "Pt–In": 2.84}, "neighbours": {"Pt": "4 In at 2.84 Å, 4 Au at 2.84 Å and 4 Pt (2 at 2.91 and 2 at 3.03 Å) [cuboctahedron]", "Au": "8 Pt at 2.84 Å, 2 In at 2.91 Å and 2 Au at 3.03 Å [cuboctahedron]", "In": "8 Pt at 2.84 Å, 2 Au at 2.91 Å and 2 In at 3.03 Å [cuboctahedron]"}, "lowest_mixture_of_other_formulas": [{"formula": "Pt3In2", "space_group": "P6_3/mmc", "share_of_atoms": 0.417, "formation_energy_eV_per_atom": -0.583, "structure_is_from": "the Materials Project"}, {"formula": "Pt3In", "space_group": "Pm-3m", "share_of_atoms": 0.333, "formation_energy_eV_per_atom": -0.433, "structure_is_from": "the Materials Project"}, {"formula": "Au", "share_of_atoms": 0.25}], "energy_above_that_mixture_meV_per_atom": 87}, "structure": {"cell": {"a": 5.815, "b": 7.672, "c": 3.026}, "sites": [["Pt", "4e", 0.25, 0.25, 0], ["Au", "2c", 0.5, 0, 0.5], ["In", "2d", 0, 0, 0.5]], "relaxed_in": "r²SCAN", "before_relaxation": {"source": "a calculated one from the Alexandria database", "space_group": "Cmmm", "cell": {"a": 5.868, "b": 7.761, "c": 3.045}, "sites": [["Pt", "4e", 0.25, 0.25, 0], ["Au", "2c", 0.5, 0, 0.5], ["In", "2d", 0, 0, 0.5]]}}, "notes_on_the_results": {"notes": ["Another structure of this formula, one built by analogy with a form of Pt₂CuIn, in space group P4/mmm, lies 76 meV per atom below the crystal. That structure has a formation energy of −0.376 eV per atom and 16.8 Å³ per atom, and is listed with 4 atoms in its primitive cell. On its own mesh of k-points, that structure's gap is zero in r²SCAN.", "No lower state came from starting with parallel spins."]}, "run_times": {"relaxation_and_ground_state": ["The learned potential PET-MAD, first guess at the structure, which DFT may not use (4 atoms): 12 s on 4 vCPUs (Intel Xeon).", "Our DFT code, r²SCAN single point, 4 runs (4 atoms): from 8 s (432 k-points, light settings) to 13 s (432 k-points, spin-polarised, light settings) on 4 vCPUs (Intel Xeon), summing to 42 s.", "Our DFT code, r²SCAN relaxation (4 atoms, 588 k-points, 5 steps): 18 s on 4 vCPUs (Intel Xeon).", "Our DFT code, r²SCAN relaxation (4 atoms, 2,970 k-points, 8 steps): 21 s on 16 vCPUs (Intel Xeon).", "Our DFT code, r²SCAN single point with band energies (4 atoms, 640 k-points, bands at 464 k-points): 16 s on 4 vCPUs (Intel Xeon).", "Our DFT code, r²SCAN single point with density of states (4 atoms, 2,000 k-points): 27 s on 4 vCPUs (Intel Xeon).", "Our DFT code, r²SCAN+SOC single point with density of states (4 atoms, 2,000 k-points): 33 s on 16 vCPUs (Intel Xeon).", "Together these used 22 vCPU-minutes."]}}